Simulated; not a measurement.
{"series": "Co adatoms at steps of Al", "what_changes": "the step", "about": "These values are gathered from the members' own records, and the series may have further members that aren't given here. A pair of members is compared in the methods that have both. The methods disagree on it if two put it in opposite orders, each by more than any stated margin, and it's otherwise too close to tell if one is within that margin. Signs are counted likewise. A percentage is null where the mean size is within the margin. Agreement between methods doesn't show that they're right.", "quantities": [{"quantity": "energy at the step's foot, from the terrace, in eV", "methods_and_checks": ["Plane-wave PAW in the DFT code. Sites and paths were searched on a learned potential that was corrected to each member's first method, and were converged in every semilocal one, while any hybrid's values are single points. The steps lie only four to six rows apart, and wider terraces weren't tried. That, the slab's thinness and its k-mesh can each move a small value by a large part of itself. It is negative where the step's foot binds the adatom more strongly than the terrace does. It wasn't checked against measurements."], "members": [{"member": "a B step (with a triangular microfacet) of Al(111)", "note": "Its own record lists a doubt, and the adatom is only metastable on the surface.", "r²SCAN+rVV10": -1.189, "PBEsol": -1.354, "RPBE": -1.132}, {"member": "an A step (with a square microfacet) of Al(111)", "note": "Its own record lists a doubt, and the adatom is only metastable on the surface.", "r²SCAN+rVV10": -1.332, "PBEsol": -1.523, "RPBE": -1.291}], "agreement": {"margin": 0.02, "all methods": {"on_each_member's_sign": {"agree": 2, "disagree": 0}, "on_each_pair's_order": {"agree": 1, "disagree": 0}}, "PBEsol against r²SCAN+rVV10": {"on_each_member's_sign": {"agree": 2, "disagree": 0}, "on_each_pair's_order": {"agree": 1, "disagree": 0}, "mean_difference": -0.178, "mean_absolute_difference_as_percent_of_the_mean_size": 14.1, "mean_absolute_difference_in_changes_between_members_as_percent_of_their_mean_size": 18.2}, "RPBE against r²SCAN+rVV10": {"on_each_member's_sign": {"agree": 2, "disagree": 0}, "on_each_pair's_order": {"agree": 1, "disagree": 0}, "mean_difference": 0.049, "mean_absolute_difference_as_percent_of_the_mean_size": 3.9, "mean_absolute_difference_in_changes_between_members_as_percent_of_their_mean_size": 11.2}}}, {"quantity": "adsorption energy at the step's foot, in eV", "methods_and_checks": ["Plane-wave PAW in the DFT code. Sites and paths were searched on a learned potential that was corrected to each member's first method, and were converged in every semilocal one, while any hybrid's values are single points. The steps lie only four to six rows apart, and wider terraces weren't tried. That, the slab's thinness and its k-mesh can each move a small value by a large part of itself. An adsorption energy is from the clean slab and the free atom, and is negative where the atom binds. Against 26 measured adsorption energies of metal atoms, nearly all on metals, r²SCAN+rVV10's median error is 26% (0.53 eV; always guessing the measured median gives 15%), and it binds too strongly in 21. That misses our mark of 10%."], "members": [{"member": "a B step (with a triangular microfacet) of Al(111)", "note": "Its own record lists a doubt, and the adatom is only metastable on the surface.", "r²SCAN+rVV10": -4.32, "PBEsol": -5.687, "RPBE": -4.281}, {"member": "an A step (with a square microfacet) of Al(111)", "note": "Its own record lists a doubt, and the adatom is only metastable on the surface.", "r²SCAN+rVV10": -4.498, "PBEsol": -5.831, "RPBE": -4.411}], "agreement": {"margin": 0.02, "all methods": {"on_each_member's_sign": {"agree": 2, "disagree": 0}, "on_each_pair's_order": {"agree": 1, "disagree": 0}}, "PBEsol against r²SCAN+rVV10": {"on_each_member's_sign": {"agree": 2, "disagree": 0}, "on_each_pair's_order": {"agree": 1, "disagree": 0}, "mean_difference": -1.35, "mean_absolute_difference_as_percent_of_the_mean_size": 30.6, "mean_absolute_difference_in_changes_between_members_as_percent_of_their_mean_size": 19.1}, "RPBE against r²SCAN+rVV10": {"on_each_member's_sign": {"agree": 2, "disagree": 0}, "on_each_pair's_order": {"agree": 1, "disagree": 0}, "mean_difference": 0.063, "mean_absolute_difference_as_percent_of_the_mean_size": 1.4, "mean_absolute_difference_in_changes_between_members_as_percent_of_their_mean_size": 27.0}}}]}